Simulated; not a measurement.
{"formula": "NiScPa2S5", "space_group": "Cmc2_1", "property": "orbital make-up of the electronic states", "method": {"name": "r²SCAN, with Löwdin's projections of the states", "program": "our DFT code", "known_error": "In our tests on 61 crystals, our DFT code and VASP agreed within 0.05 eV on a centre and 1 point on a share nine times in ten, but another choice of orbitals often changes a share by 10 to 60% of itself, and typically moves a centre by 0.1 eV, or by 0.3 for an early metal's d and 0.7 for a metal's p."}, "notes": ["Our DFT code projects the states on free atoms' orbitals, made orthogonal by Löwdin's method, and our own script averages over energy, so counts and shares are approximate.", "A shell's centre is the mean energy of the middle 80% of its filled states, over all its element's atoms, and its marks are the means around their 10% and 90% points. Its count includes its share of the bonds, so a formally empty shell has one too.", "Energies are from the Fermi level, and states are counted down to −12 eV, or −17 for Sc 3d, Pa 6d and S 3p. A shell may have gaps between its marks, so its centre is a mean and needn't be a level. Weight in a distant band can pull a mark far out, and the centre too.", "In reality the 5f states of Pa are much changed by spin–orbit coupling and by correlation, which are left out, so their figures are only a rough guide.", "Densities of states are of both spins, and are converged to about 5%, except beside narrow peaks and in dips. Those at the Fermi level are averaged over about 0.1 eV, so beside a steep edge they take in its tail.", "The rest of the states lies in shells that aren't named, such as most elements' outer s, or in no orbital, as between the atoms. Most metals' empty p shells aren't projected on, so their neighbours' counts and shares take in part of that weight.", "The d shells of Sc and Pa are wide enough to take in part of the neighbours' states, so their weight in the filled states and at the Fermi level can be too high.", "The remaining notes are on the crystal's structure and ground state.", "Few compounds of Pa have been made, so a missing competing phase is likelier than usual.", "A partly filled 5f shell has several states in r²SCAN, and a calculation can end in one that is up to 0.1 eV per atom above the lowest, with another gap and another ranking of the magnetic orders. In our tests, r²SCAN's volumes for metals with moments on uranium, plutonium or americium ran from 6% too small to 15% too large.", "The ground state's moments on protactinium are the spins alone, without the orbital moments that spin–orbit coupling brings. The real moments on protactinium, and their order, may be quite different, and in many such metals they vanish.", "DFT can miss strong correlation in the 5f bands of protactinium, so the real states at the Fermi level may be quite different.", "r²SCAN can give a metal moments that are too large, or that the real one lacks, and can choose the wrong order."], "caution": "The crystal's structure or ground state is in some doubt; see the notes after the results.", "structure": {"cell": {"a": 3.665, "b": 15.814, "c": 11.587}, "sites": [["Ni", "4a", 0, 0.0547, 0], ["Sc", "4a", 0, 0.325, 0.3942], ["Pa", "4a", 0, 0.3803, 0.7174], ["Pa", "4a", 0, 0.3883, 0.0688], ["S", "4a", 0, 0.0051, 0.667], ["S", "4a", 0, 0.1602, 0.3954], ["S", "4a", 0, 0.1895, 0.0517], ["S", "4a", 0, 0.1953, 0.7343], ["S", "4a", 0, 0.4856, 0.4026]], "relaxed_in": "r²SCAN", "starting_structure": "a calculated one from the Alexandria database"}, "values": {"filled_shells": {"Ni 3d": {"electrons_per_atom": 8.8, "centre_eV": -2.36, "lower_mark_eV": -4.9, "upper_mark_eV": -1.2}, "Sc 3d": {"electrons_per_atom": 1.8, "centre_eV": null, "lower_mark_eV": null, "upper_mark_eV": -0.8}, "Pa 6d": {"electrons_per_atom": 2.6, "centre_eV": null, "lower_mark_eV": null, "upper_mark_eV": -1.2}, "Pa 5f": {"electrons_per_atom": 1.9, "centre_eV": -1.67, "lower_mark_eV": -5.0, "upper_mark_eV": -0.3}, "S 3p": {"electrons_per_atom": 4.4, "centre_eV": -4.92, "lower_mark_eV": -6.7, "upper_mark_eV": -2.9}}, "states_at_the_fermi_level_per_eV_per_atom": 0.48, "mean_states_per_eV_per_atom_in_ranges_from_the_fermi_level": {"−1.5 to 0 eV": 0.42, "−0.3 to 0 eV": 0.26, "0 to 0.3 eV": 1.17, "0 to 1.5 eV": 1.94}, "shares_at_the_fermi_level_percent": {"Pa 5f": 70, "Sc 3d": 11, "Pa 6d": 11, "Ni 3d": 3, "S 3p": 3, "the rest": 4}, "states_at_the_fermi_level_per_eV_per_atom_of_its_element": {"Ni 3d": 0.13, "Sc 3d": 0.47, "Pa 6d": 0.23, "Pa 5f": 1.49, "S 3p": 0.022}}, "ground_state": {"method": "r²SCAN", "program": "our DFT code", "energy_above_hull_meV_per_atom": 24, "magnetic_order": "ferrimagnetic", "kind_of_order_is_decided_in_this_method": false}, "notes_on_the_results": {"notes": ["Part of Sc 3d lies far down, among the s bands, which pull its lower mark down to −10.0 eV, and can pull its centre too, which comes out at −3.94 eV, so neither is given as a value.", "Part of Pa 6d lies far down, among the s bands, which pull its lower mark down to −14.3 eV, and can pull its centre too, which comes out at −5.74 eV, so neither is given as a value.", "Within 1.5 eV of the Fermi level the density of states, per eV and atom and averaged over about 0.1 eV, is highest (2.52) at +1.00 eV. Within 1.5 eV of the Fermi level it is lowest (0.15) at −0.40 eV.", "The remaining notes are on the crystal's structure and ground state.", "The magnetic order is undecided, since the lowest states are too close to rank with confidence.", "Spin–orbit coupling takes the ground state's density of states at the Fermi level from 0.48 to 0.61 per eV per atom."]}, "run_times": {"this_property": ["Our DFT code, r²SCAN single point with density of states (18 atoms, 300 k-points, 1,944-point k-mesh for the density of states, spin-polarised): 6.2 min on 16 vCPUs (AMD EPYC)."]}}